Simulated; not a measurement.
{"formula": "Ba2LaFe3O9", "space_group": "P-3m1", "property": "surface energy and band edges", "of": {"face": "(0 1 -1 2)", "terminations": ["half a plane of O, with BaFeO at 0.37 Å and 2 O at 0.82 Å beneath it as cut", "half a plane of O, with LaFeO at 0.60 Å beneath it as cut"]}, "method": {"name": "r²SCAN on a slab, with HSE06 for the band edges that are marked so", "program": "dft", "known_error": "Magnets with a gap are untested, and on ten faces of other crystals ionisation energies were on average 0.8 eV too low in r²SCAN and 0.4 eV off in HSE06, and up to 1.7 and 1.1 too low."}, "notes": ["The slab was started in the crystal's magnetic order, and no other was tried at the face.", "The band edges given are the crystal's own.", "The surface stress is rough: in our test on one face of a metal, it went from 0.8 to 1.9 N/m with the mesh and the thickness.", "The moments are sizes, for each element's outermost atoms, however deep those lie. Each is within a sphere whose radius is about 0.4 of its atom's shortest bond, so a change in that bond at the face changes the value by that alone.", "The cut leaves half of one plane on each side, and a face that ends in a whole plane can have very different values.", "The slab's two sides differ, so its energy and stress are their means, and any pair of numbers is in the order of the terminations.", "The slab's atoms weren't shaken in DFT, so any distortion that orders the orbitals at the face may have been missed. In our tests with a U on six faces whose ions have a choice of orbitals, shaking lowered two surface energies, by 12 and 23%.", "The slab is bare and stoichiometric. A learned potential (PET-OMat) chose its cut and starting positions, from which r²SCAN relaxed it, with its middle held. A reconstruction may have been missed.", "The remaining notes are on the crystal's structure and ground state.", "r²SCAN can choose the wrong magnetic order, or give one to a crystal that really has none."], "caution": "Some of these results are doubtful; see the notes after them.", "structure": {"cell": {"a": 5.555, "c": 6.801}, "sites": [["Ba", "2d", "1/3", "2/3", 0.3362], ["La", "1a", 0, 0, 0], ["Fe", "1b", 0, 0, 0.5], ["Fe", "2d", "1/3", "2/3", 0.8316], ["O", "3e", 0.5, 0, 0], ["O", "6i", 0.1647, 0.8353, 0.6808]], "relaxed_in": "r²SCAN", "starting_structure": "a calculated one from the Materials Project", "slab": {"atoms": 180, "thickness_A": 16.7, "surface_cell": {"a": 5.55, "b": 23.56, "gamma": 90.0}}}, "values": {"mean_surface_energy_J_per_m2": null, "ionisation_energy_eV": [4.94, 4.97], "electron_affinity_eV": [4.52, 4.55], "ionisation_energy_hse06_eV": [5.94, 5.35], "electron_affinity_hse06_eV": [5.17, 4.58], "work_function_eV": [4.31, 4.34], "mean_tensile_surface_stress_averaged_over_directions_N_per_m": 0.7, "outer_atoms_move_out_from_slab_middle_A": [{"O": 0.5}, {"O": 0.01}], "moment_within_spheres_of_topmost_atoms_μB": [{"Fe": 2.6}, {"Fe": 2.69}], "their_moment_within_spheres_in_the_crystal_μB": [{"Fe": 2.91}, {"Fe": 3.6}]}, "ground_state": {"method": "r²SCAN", "program": "dft", "energy_above_hull_meV_per_atom": 22, "magnetic_order": "antiferromagnetic"}, "notes_on_the_results": {"notes": ["Relaxed in a learned potential, the crystal would itself distort in this face's cell. That may have lowered the surface energy by up to 0.12 J/m², so it isn't given as a value. The slab's free planes may have distorted too, so its other values are less sure.", "Relaxing moves O atoms by up to 1.4 Å, so the values are of a face that has rearranged, and may no longer end as it was cut.", "The slab has no gap. That may be because its faces have states of their own or charge passes between them, but also because its d or f electrons have filled other orbitals than in the crystal, so all its values are doubtful.", "In the slab's middle the Fermi level lies 0.2 eV above the crystal's gap. In a thick crystal, charge would pass between the face and the inside and bend the bands, so the ionisation energy and the affinity may be too high by about as much.", "HSE06 was run on a mesh that is coarse for a slab with no gap, so its band edges are less sure.", "HSE06 changes the step in potential across the face by 0.5 eV, far more than usual, so its band edges are less sure.", "The cut breaks 18.3 Ba–O (2.78 to 2.85 Å), 9.2 Fe–O (1.91 to 2.07 Å) and 9.2 La–O (2.66 to 2.78 Å) bonds per nm², for the two new faces together.", "In r²SCAN+U (U = 2.5 eV on Fe) the crystal has a gap of 0.16 eV. Here it's relaxed and cut without the U, which our slabs keep only for closed shells, or for magnets with a clear gap. The slab's d or f electrons may still have settled in other orbitals than the crystal's, which isn't checked directly.", "Another cut of this face, which the learned potential puts about as low or lower, wasn't calculated to the end or failed a check.", "The remaining notes are on the crystal's structure and ground state.", "In its magnetic order, a distortion shifts atoms by up to 0.06 Å, which is averaged out in the structure that is given.", "Without a U, the gap in r²SCAN of a compound with moments on an open d shell can be several times too narrow."]}, "run_times": {"this_property": ["The learned potential PET-OMat, first guess at the structure, which DFT may not use (30 atoms): 14 s on 4 vCPUs (Intel Xeon).", "The learned potential PET-OMat, screening and relaxations of candidate slabs, 5 runs: from 2.5 min (at most 96 atoms, 1 face) to 10 min (at most 200 atoms, 7 faces) on 16 vCPUs (AMD EPYC), summing to 26 min.", "r²SCAN single point, 30 runs (spin-polarised): from 20 s (30 atoms, 108 k-points) to 30 min (120 atoms, 60 k-points, cell with vacuum) on 16 vCPUs, summing to 3.0 h.", "r²SCAN single point, 16 runs (spin-polarised, cell with vacuum): from 8.2 min (150 atoms, 40 k-points) to 33 min (180 atoms, 30 k-points) on 32 vCPUs, summing to 4.6 h.", "r²SCAN relaxation in a fixed cell, 11 runs (spin-polarised, cell with vacuum): from 4.0 min (90 atoms, 8 k-points, 8 steps) to 15 min (90 atoms, 21 k-points, 10 steps) on 16 vCPUs (AMD EPYC), summing to 93 min.", "r²SCAN relaxation in a fixed cell, 7 runs (spin-polarised, cell with vacuum): from 7.3 min (120 atoms, 14 k-points, 6 steps) to 32 min (180 atoms, 14 k-points, 9 steps) on 32 vCPUs, summing to 2.1 h.", "HSE06 single point with band energies (30 atoms, 36 k-points, bands at 2 k-points, spin-polarised): 2.5 min on 16 vCPUs (AMD EPYC).", "PBEsol+U single point (30 atoms, 9 k-points, spin-polarised): 13 s on 4 vCPUs (Intel Xeon).", "HSE06 single point, 4 runs (spin-polarised): from 49 s (30 atoms, 36 k-points) to 35 min (90 atoms, 8 k-points, cell with vacuum) on 16 vCPUs (AMD EPYC), summing to 82 min.", "HSE06 single point, 3 runs (90 atoms, 8 k-points, spin-polarised, cell with vacuum): 17 to 27 min each on 32 vCPUs (Intel Xeon), summing to 68 min.", "r²SCAN single point with band energies (30 atoms, 36 k-points, bands at 1 k-point, spin-polarised): 24 s on 4 vCPUs (AMD EPYC).", "r²SCAN single point with band energies (150 atoms, 40 k-points, bands at 18 k-points, spin-polarised, cell with vacuum): 9.4 min on 32 vCPUs (AMD EPYC).", "r²SCAN single point with band energies (30 atoms, 81 k-points, bands at 1 k-point, spin-polarised): 16 s on 16 vCPUs (AMD EPYC).", "Together these used 359 vCPU-hours.", "These runs were for 9 cuts of its faces together."]}}